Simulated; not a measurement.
{"material": "amorphous Ti₀.₆Sr₀.₄O₁.₆ on GaN", "family": "amorphous insulators on GaN and silicon carbide", "design": {"channel": "GaN", "host": "Ti", "guest": "Sr", "share": 0.4, "nitrogen": 0}, "what": "one cell of amorphous Ti₀.₆Sr₀.₄O₁.₆", "formula": "Sr16Ti24O64", "method": "Quenched from the melt with the learned potential PET-MAD, which also gave the vibrations, and relaxed with its cell in r²SCAN (our DFT code). The gap with vibrations is from one snapshot, so its difference from the gap at rest is noisy. A gap is at Γ. It passes over one filled level for every 20 anions, and up to as many empty ones that are spread over fewer than ten atoms. The optical permittivity is from r²SCAN in VASP.", "check_against_measurements": {"summary": "Barriers for holes were compared with 18 photoemission values from three groups, mostly of simple oxides on GaN. A change of insulator within one group's values was 0.63 eV off, against 1.03 eV for predicting no change, but among the metal oxides alone it was hardly better than predicting no change. Barriers for electrons failed the same check (1.6 eV off, no better than no change), and oxynitrides, the interface's own dipole and the other properties are unchecked.", "properties": {"barrier for holes": {"bar": "missed, with an error in a change of 0.63 eV, where 0.5 was allowed and predicting no change gives 1.03", "least_change_taken_as_resolved": "0.65 eV"}}, "failed": {"barrier for electrons": "an error in a change of 1.63 eV, against a bar of 0.50 and 1.60 for predicting no change"}}, "known_limit": "Against 12 measured cases on GaN and SiC, ten of this method's conduction edges were within about 0.8 eV, as often high as low. MgO's was about 3 eV too low, and that of an oxide of Al and Ti 1.5 eV too high. So a change in the barrier for electrons between insulators was no better than predicting none.", "caveats": ["By our own rule, a cell is partly crystallised if its cations' strongest Bragg peak is over half a perfect crystal's. Glassy ones have 0.15 to 0.4 of it, and some lie between.", "The hybrid's gaps of these glasses can miss those of real films by about 2 eV either way. Silica's is 9.9 eV against a measured 8.9 (Afanas'ev and Stesmans, 2000), and MgO's barriers on GaN are 2.3 eV for holes and 0.1 for electrons, against a measured 1.2 and 2.8 (Supardan and colleagues, 2019)."], "quench_ps": 13.8, "partly_crystallised": false, "density_g_cm3": 3.786, "optical_permittivity_zz": 3.776, "gap_ev": {"r2scan": 3.498, "hse06": 4.702, "dielectric_dependent_pbe0": 5.615, "dielectric_dependent_pbe0_with_vibrations": 5.564}, "cations": {"Sr": {"anions_around": 7.0, "median_bond_angstrom": 2.587}, "Ti": {"anions_around": 5.0, "median_bond_angstrom": 1.904}}, "largest_force_left_ev_angstrom": 0.053, "structure_from_learned_potential": {"lattice_angstrom": [[11.618, 0.0, 0.0], [0.0, 11.618, 0.0], [0.0, 0.0, 11.618]], "sites_fractional": [["O", 0.6827, 0.4178, 0.9533], ["Sr", 0.4457, 0.2711, 0.4764], ["Ti", 0.8856, 0.04, 0.2539], ["Sr", 0.937, 0.6445, 0.8763], ["O", 0.4405, 0.0975, 0.5944], ["O", 0.7411, 0.6374, 0.7644], ["O", 0.4933, 0.249, 0.8904], ["Sr", 0.8041, 0.4716, 0.1168], ["Sr", 0.2113, 0.7331, 0.9328], ["Ti", 0.4571, 0.1501, 0.7408], ["O", 0.6008, 0.7817, 0.1233], ["O", 0.2127, 0.3846, 0.138], ["Sr", 0.1788, 0.4111, 0.7375], ["Ti", 0.7246, 0.2669, 0.6032], ["O", 0.7275, 0.0713, 0.2459], ["O", 0.9143, 0.7234, 0.3287], ["O", 0.3387, 0.4286, 0.9035], ["O", 0.5825, 0.2461, 0.6859], ["Ti", 0.0578, 0.9407, 0.7873], ["O", 0.9154, 0.071, 0.082], ["Ti", 0.4146, 0.5042, 0.0174], ["Sr", 0.6741, 0.0353, 0.4585], ["O", 0.5574, 0.7314, 0.5976], ["O", 0.4843, 0.0114, 0.8118], ["O", 0.0006, 0.793, 0.5451], ["Ti", 0.3236, 0.272, 0.2075], ["O", 0.3363, 0.1863, 0.0603], ["Ti", 0.6411, 0.9358, 0.1986], ["O", 0.0099, 0.2991, 0.6579], ["Sr", 0.9381, 0.2182, 0.9112], ["O", 0.4551, 0.383, 0.1123], ["O", 0.7745, 0.336, 0.7435], ["Ti", 0.324, 0.2641, 0.9266], ["O", 0.4535, 0.2033, 0.2721], ["O", 0.5205, 0.5836, 0.1962], ["O", 0.3908, 0.7916, 0.7923], ["O", 0.7924, 0.879, 0.1348], ["Sr", 0.3407, 0.9184, 0.6254], ["O", 0.9989, 0.752, 0.0701], ["O", 0.9779, 0.3655, 0.0765], ["O", 0.5362, 0.0049, 0.1156], ["Ti", 0.8723, 0.8091, 0.4698], ["Ti", 0.6418, 0.304, 0.8425], ["O", 0.0578, 0.7794, 0.7663], ["Ti", 0.0193, 0.7733, 0.2227], ["O", 0.7159, 0.1847, 0.9046], ["Sr", 0.0506, 0.3053, 0.2679], ["O", 0.7613, 0.6405, 0.9979], ["O", 0.2192, 0.6259, 0.7202], ["Sr", 0.5681, 0.6974, 0.3829], ["O", 0.1151, 0.5501, 0.9516], ["O", 0.5778, 0.9046, 0.3361], ["Ti", 0.1001, 0.6777, 0.6384], ["O", 0.8533, 0.8641, 0.9253], ["O", 0.6578, 0.2516, 0.4526], ["O", 0.3129, 0.2008, 0.778], ["O", 0.5175, 0.6088, 0.951], ["O", 0.388, 0.7776, 0.2539], ["O", 0.1562, 0.99, 0.6833], ["Sr", 0.9624, 0.5491, 0.4389], ["O", 0.1575, 0.2922, 0.9174], ["O", 0.9979, 0.5559, 0.6502], ["O", 0.9448, 0.1466, 0.3394], ["O", 0.7889, 0.1311, 0.6082], ["O", 0.6269, 0.8358, 0.8934], ["Ti", 0.9553, 0.9237, 0.0389], ["Ti", 0.4453, 0.7269, 0.1241], ["Ti", 0.2677, 0.7414, 0.3787], ["Ti", 0.5156, 0.4444, 0.2569], ["O", 0.944, 0.0427, 0.7696], ["O", 0.7723, 0.6749, 0.4985], ["Sr", 0.9955, 0.1039, 0.5641], ["Ti", 0.1149, 0.4125, 0.0179], ["O", 0.5979, 0.4796, 0.4006], ["Sr", 0.4221, 0.5943, 0.6779], ["O", 0.9489, 0.4307, 0.8391], ["Sr", 0.5855, 0.2019, 0.0994], ["O", 0.655, 0.3632, 0.2287], ["O", 0.2825, 0.8813, 0.4313], ["O", 0.3212, 0.4275, 0.5712], ["Sr", 0.3589, 0.0001, 0.241], ["Ti", 0.6465, 0.5534, 0.8723], ["O", 0.012, 0.9286, 0.2095], ["Ti", 0.7048, 0.7238, 0.6328], ["O", 0.8567, 0.4283, 0.3115], ["O", 0.8583, 0.9471, 0.3968], ["O", 0.2262, 0.1843, 0.2801], ["O", 0.3867, 0.8399, 0.0214], ["O", 0.0867, 0.9424, 0.9467], ["O", 0.3681, 0.4094, 0.3295], ["Ti", 0.7286, 0.7901, 0.0134], ["O", 0.8102, 0.3929, 0.5349], ["O", 0.3288, 0.6185, 0.0733], ["O", 0.1694, 0.6487, 0.4907], ["Ti", 0.9135, 0.4113, 0.6934], ["Ti", 0.2705, 0.4934, 0.4419], ["Sr", 0.743, 0.996, 0.7898], ["O", 0.1343, 0.4338, 0.408], ["O", 0.7665, 0.8676, 0.6074], ["O", 0.5721, 0.471, 0.7699], ["Ti", 0.7242, 0.3845, 0.3821], ["O", 0.3731, 0.6295, 0.432], ["O", 0.1598, 0.7238, 0.2629], ["Ti", 0.4726, 0.8717, 0.8904]]}, "structure_after_r2scan": {"lattice_angstrom": [[11.582, 0.211, 0.125], [0.211, 11.739, 0.009], [0.125, 0.009, 11.537]], "sites_fractional": [["O", 0.6864, 0.4142, 0.951], ["Sr", 0.4442, 0.2751, 0.4796], ["Ti", 0.8834, 0.0408, 0.2515], ["Sr", 0.9376, 0.639, 0.8711], ["O", 0.4493, 0.0988, 0.5931], ["O", 0.74, 0.6334, 0.756], ["O", 0.4975, 0.2459, 0.8938], ["Sr", 0.7959, 0.4747, 0.1188], ["Sr", 0.2089, 0.7302, 0.9332], ["Ti", 0.4606, 0.1494, 0.7417], ["O", 0.5996, 0.7826, 0.1225], ["O", 0.2085, 0.3877, 0.1451], ["Sr", 0.1787, 0.4125, 0.7419], ["Ti", 0.7328, 0.2623, 0.6042], ["O", 0.7226, 0.0696, 0.2442], ["O", 0.9101, 0.7242, 0.3254], ["O", 0.3418, 0.4311, 0.9068], ["O", 0.5957, 0.2316, 0.6936], ["Ti", 0.0603, 0.9377, 0.7853], ["O", 0.9115, 0.0672, 0.079], ["Ti", 0.4185, 0.5061, 0.0174], ["Sr", 0.6677, 0.0417, 0.4578], ["O", 0.5488, 0.7345, 0.5971], ["O", 0.4755, 0.009, 0.811], ["O", 0.9916, 0.7875, 0.5428], ["Ti", 0.322, 0.2761, 0.2142], ["O", 0.3389, 0.1932, 0.0665], ["Ti", 0.6406, 0.935, 0.1984], ["O", 0.0199, 0.2985, 0.6489], ["Sr", 0.9421, 0.2177, 0.9143], ["O", 0.4574, 0.3863, 0.1155], ["O", 0.7875, 0.3185, 0.7475], ["Ti", 0.3297, 0.2696, 0.9305], ["O", 0.4511, 0.2012, 0.2791], ["O", 0.525, 0.5855, 0.1922], ["O", 0.3903, 0.7897, 0.7923], ["O", 0.7901, 0.8759, 0.1293], ["Sr", 0.3559, 0.9173, 0.6241], ["O", 0.9998, 0.7505, 0.0665], ["O", 0.9743, 0.3677, 0.0798], ["O", 0.5344, 0.0057, 0.1175], ["Ti", 0.8646, 0.8121, 0.4682], ["Ti", 0.6483, 0.2956, 0.847], ["O", 0.0532, 0.779, 0.763], ["Ti", 0.018, 0.7715, 0.2204], ["O", 0.7211, 0.1789, 0.9147], ["Sr", 0.0445, 0.3084, 0.274], ["O", 0.7607, 0.6394, 0.9918], ["O", 0.2177, 0.6239, 0.7214], ["Sr", 0.5667, 0.701, 0.3809], ["O", 0.1137, 0.5486, 0.9531], ["O", 0.5769, 0.9067, 0.3389], ["Ti", 0.0986, 0.676, 0.6381], ["O", 0.8529, 0.8614, 0.9203], ["O", 0.6576, 0.2573, 0.4579], ["O", 0.3188, 0.2132, 0.776], ["O", 0.5184, 0.6042, 0.9407], ["O", 0.3875, 0.7826, 0.2554], ["O", 0.1639, 0.9834, 0.6833], ["Sr", 0.9568, 0.5544, 0.4405], ["O", 0.1617, 0.2952, 0.923], ["O", 0.0, 0.5548, 0.651], ["O", 0.9411, 0.1469, 0.3345], ["O", 0.7998, 0.1272, 0.5969], ["O", 0.6266, 0.8364, 0.8873], ["Ti", 0.951, 0.9189, 0.0364], ["Ti", 0.4451, 0.7293, 0.1244], ["Ti", 0.2662, 0.7434, 0.379], ["Ti", 0.5141, 0.4494, 0.2587], ["O", 0.9472, 0.044, 0.7669], ["O", 0.7653, 0.6796, 0.4949], ["Sr", 0.0067, 0.1021, 0.5606], ["Ti", 0.113, 0.4138, 0.0236], ["O", 0.5936, 0.4862, 0.4043], ["Sr", 0.4227, 0.5904, 0.6781], ["O", 0.9524, 0.4271, 0.8358], ["Sr", 0.5875, 0.1996, 0.1077], ["O", 0.6533, 0.3629, 0.2352], ["O", 0.2792, 0.8802, 0.4362], ["O", 0.319, 0.4322, 0.5714], ["Sr", 0.3598, 0.0057, 0.2498], ["Ti", 0.6498, 0.5455, 0.8635], ["O", 0.008, 0.9253, 0.2069], ["Ti", 0.6971, 0.7272, 0.6313], ["O", 0.8519, 0.4356, 0.3147], ["O", 0.8549, 0.9485, 0.3944], ["O", 0.2244, 0.1904, 0.2885], ["O", 0.3841, 0.8402, 0.0215], ["O", 0.0862, 0.9364, 0.9446], ["O", 0.3679, 0.412, 0.3303], ["Ti", 0.7271, 0.7888, 0.0074], ["O", 0.8092, 0.3937, 0.5396], ["O", 0.3317, 0.6221, 0.0748], ["O", 0.1687, 0.6483, 0.4891], ["Ti", 0.917, 0.4055, 0.6899], ["Ti", 0.2659, 0.4987, 0.4424], ["Sr", 0.747, 0.9977, 0.7864], ["O", 0.133, 0.4392, 0.4062], ["O", 0.7559, 0.8692, 0.6063], ["O", 0.5801, 0.4628, 0.7618], ["Ti", 0.721, 0.3898, 0.3877], ["O", 0.3726, 0.6298, 0.4266], ["O", 0.1602, 0.7256, 0.2627], ["Ti", 0.4696, 0.8699, 0.8885]]}, "run_times": ["r²SCAN and HSE06 on the channel's crystal in our DFT code (4 atoms): 11 s on 16 vCPUs (Intel Xeon).", "melt, quench and vibrations of the glass with PET-MAD, 6 runs (104 atoms): 2,027 to 2,237 s each on 4 vCPUs (AMD EPYC).", "r²SCAN relaxation of the glass in our DFT code, 6 runs (104 atoms): 113 to 345 s each on 16 vCPUs (AMD EPYC).", "levels of the glass in our DFT code, once with HSE06 and twice with dielectric-dependent PBE0, 6 runs (104 atoms): 245 to 674 s each on 16 vCPUs (AMD EPYC, Intel Xeon).", "melt and quench of the insulator on the channel with PET-MAD, 10 runs (281 atoms): 1,000 to 1,819 s each on 16 vCPUs (AMD EPYC).", "r²SCAN relaxation of the stack in our DFT code, 10 runs (371 atoms): 382 to 2,041 s each on 16 vCPUs (AMD EPYC, Intel Xeon)."]}